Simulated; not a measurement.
{"formula": "C24H26N2O18", "space_group": "P-1", "property": "spin–orbit splittings at the band edges", "method": {"name": "r²SCAN with spin–orbit coupling", "program": "dft", "known_error": "In our tests on 11 semiconductors with no atom heavier than tellurium, r²SCAN's split-off energies were typically 5% under the measured ones (in Carrier and Wei, arXiv:cond-mat/0403409), while its gaps are usually too narrow, and its spin splittings have had only one test against measurement (Sakano et al., arXiv:1205.3005)."}, "notes": ["The bands, and so the gap, were made self-consistent with spin–orbit coupling, with no atom moved.", "The crystal has an inversion, which with time reversal keeps every level twofold, so no band's spins are split.", "Coordinates of k are in the reciprocal axes of the conventional cell.", "The remaining notes are on the crystal's structure and ground state.", "In a crystal of molecules, the gap in r²SCAN+rVV10 was typically 35 to 45% narrower than by G₀W₀ in our tests."], "values": {"r²SCAN_gap_without_the_coupling_eV": 3.18, "r²SCAN_gap_with_the_coupling_eV": 3.18, "valence_top_at": "near k = (0.33, −0.17, 0.17)", "conduction_bottom_at": "near k = (0.5, 0.33, 0.5)", "valence_spin_splitting_meV": 0, "valence_spin_splitting_coefficient_α_eV_Å": 0, "conduction_spin_splitting_meV": 0, "conduction_spin_splitting_coefficient_α_eV_Å": 0}, "structure": {"cell": {"a": 7.955, "b": 8.365, "c": 9.594, "alpha": 86.96, "beta": 89.03, "gamma": 72.52}, "sites": [["C", "2i", 0.0235, 0.2311, 0.06], ["C", "2i", 0.0484, 0.522, 0.3573], ["C", "2i", 0.0921, 0.623, 0.4695], ["C", "2i", 0.1685, 0.0822, 0.0197], ["C", "2i", 0.1918, 0.0382, 0.8816], ["C", "2i", 0.2701, 0.0245, 0.2722], ["C", "2i", 0.279, 0.9811, 0.122], ["C", "2i", 0.3185, 0.8645, 0.6877], ["C", "2i", 0.3199, 0.8943, 0.8411], ["C", "2i", 0.41, 0.839, 0.0834], ["C", "2i", 0.4181, 0.3643, 0.076], ["C", "2i", 0.4324, 0.7925, 0.9449], ["H", "2i", 0.0263, 0.5941, 0.2581], ["H", "2i", 0.0111, 0.2581, 0.5188], ["H", "2i", 0.1317, 0.5991, 0.6839], ["H", "2i", 0.1042, 0.1143, 0.8024], ["H", "2i", 0.1614, 0.5748, 0.0144], ["H", "2i", 0.1546, 0.4059, 0.3435], ["H", "2i", 0.215, 0.6498, 0.4443], ["H", "2i", 0.2252, 0.4195, 0.6021], ["H", "2i", 0.2139, 0.9567, 0.4549], ["H", "2i", 0.3639, 0.1558, 0.5848], ["H", "2i", 0.4766, 0.2591, 0.5122], ["H", "2i", 0.4973, 0.7614, 0.1622], ["H", "2i", 0.5095, 0.385, 0.2587], ["O", "2i", 0.0116, 0.7397, 0.8173], ["O", "2i", 0.0625, 0.6773, 0.0457], ["O", "2i", 0.1935, 0.9357, 0.3533], ["O", "2i", 0.2514, 0.9898, 0.6069], ["O", "2i", 0.3042, 0.4139, 0.9839], ["O", "2i", 0.3389, 0.1254, 0.3132], ["O", "2i", 0.3771, 0.7166, 0.6447], ["O", "2i", 0.4025, 0.2551, 0.5934], ["O", "2i", 0.4111, 0.4499, 0.1856], ["N", "2i", 0.1131, 0.5262, 0.6059]], "relaxed_in": "r²SCAN+rVV10", "starting_structure": "a measured one from the Crystallography Open Database"}, "ground_state": {"method": "r²SCAN+rVV10", "program": "dft", "energy_above_hull_meV_per_atom": 139, "magnetic_order": "none"}, "notes_on_the_results": {"notes": ["Without the coupling, neither edge is a threefold level that lies clear of the other bands, so no split-off energy is given."]}, "run_times": {"this_property": ["r²SCAN single point, 2 runs (70 atoms): 13 s (3×3×3 k-mesh) and 14 s (64 k-points) on 16 vCPUs.", "r²SCAN single point with band energies, 3 runs (70 atoms, 3×3×3 k-mesh): from 32 s (bands at 30 k-points) to 52 s (bands at 94 k-points) on 16 vCPUs (Intel Xeon), summing to 2.0 min.", "r²SCAN+SOC single point with band energies (70 atoms, 3×3×3 k-mesh, with a search for the band edges over many further k-points): 70 s on 16 vCPUs (Intel Xeon).", "Together these used 57 vCPU-minutes."]}}